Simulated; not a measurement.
{"formula": "CaLaMgIn", "space_group": "F-43m", "property": "relaxed structure and formation energy", "method": {"name": "r²SCAN", "program": "dft", "known_error": "On alloys and other crystals with few anions or none in our tests, it missed measured formation enthalpies by 0.05 eV per atom and volumes by 1.5% on average. Its competing phases and elements may have used any of our builds. Put on one zero, their energies agreed within 0.13 meV per atom in nine of ten, but about one magnetic run in fifty ended in another state."}, "notes": ["A learned potential took the relaxation's first steps, and DFT finished it. No distortion of lower symmetry was looked for, except any that an order of spins or orbitals brings, so the crystal may be unstable against one.", "The hull is built from a list of measured and predicted phases of these elements, in the same method. Most of those were relaxed by a learned potential and then loosely by DFT, which in a few left the potential's cell as it was.", "The states at the Fermi level are averaged over about 0.1 eV.", "Our list of phases has no other structure of this formula, so none was compared."], "values": {"formation_energy_eV_per_atom": -0.418, "energy_above_hull_meV_per_atom": 35, "cohesive_energy_eV_per_atom": 2.95, "band_gap_eV": 0.0, "states_at_fermi_level_per_eV_per_atom": 0.41, "unenhanced_sommerfeld_coefficient_mJ_per_K2_per_mol_of_atoms": 0.96, "density_g_per_cm3": 4.39, "volume_Å3_per_atom": 30.08, "magnetic_order": "none", "dimensions_of_bonding": 3, "is_polar": false, "nearest_neighbours_Å": {"Ca–In": 3.39, "Ca–Mg": 3.39, "La–Mg": 3.39}, "neighbours": {"Ca": "4 In at 3.39 Å, 4 Mg at 3.39 Å and 6 La at 3.92 Å", "La": "4 Mg at 3.39 Å, 4 In at 3.39 Å and 6 Ca at 3.92 Å", "Mg": "4 Ca at 3.39 Å and 4 La at 3.39 Å", "In": "4 Ca at 3.39 Å and 4 La at 3.39 Å"}, "shortest_distances_of_other_pairs_Å": {"Mg–In": 3.92}, "lowest_mixture_of_other_formulas": [{"formula": "CaLaIn", "space_group": "P6_3/mmc", "share_of_atoms": 0.5, "formation_energy_eV_per_atom": -0.569, "structure_is_from": "OQMD"}, {"formula": "CaMg2", "space_group": "P6_3/mmc", "share_of_atoms": 0.25, "formation_energy_eV_per_atom": -0.131, "structure_is_from": "the Materials Project"}, {"formula": "LaMgIn", "space_group": "P-62m", "share_of_atoms": 0.25, "formation_energy_eV_per_atom": -0.542, "structure_is_by_analogy": true}], "energy_above_that_mixture_meV_per_atom": 35}, "structure": {"cell": {"a": 7.837}, "sites": [["Ca", "4a", 0, 0, 0], ["La", "4b", 0.5, 0.5, 0.5], ["Mg", "4c", 0.25, 0.25, 0.25], ["In", "4d", 0.75, 0.75, 0.75]], "relaxed_in": "r²SCAN", "before_relaxation": {"source": "a calculated one from the Alexandria database", "space_group": "F-43m", "cell": {"a": 7.836}, "sites": [["Ca", "4a", 0, 0, 0], ["La", "4b", 0.5, 0.5, 0.5], ["Mg", "4c", 0.25, 0.25, 0.25], ["In", "4d", 0.75, 0.75, 0.75]]}}, "notes_on_the_results": {"notes": ["The formation energy is relative to fcc Ca, double hcp La, hcp Mg and tetragonal In.", "No lower state came from starting with parallel or opposed spins."]}, "run_times": {"relaxation_and_ground_state": ["The learned potential PET-MAD, first guess at the structure, which DFT may not use (4 atoms): 13 s on 4 vCPUs (AMD EPYC).", "r²SCAN single point, 8 runs: from 5 s (4 atoms, 7×7×7 k-mesh, light settings) to 22 s (8 atoms, 256 k-points, spin-polarised, light settings) on 4 vCPUs (AMD EPYC), summing to 86 s.", "r²SCAN relaxation, 2 runs (4 atoms): 9 s (7×7×7 k-mesh, 4 steps) and 16 s (12×12×12 k-mesh, 3 steps) on 4 vCPUs (AMD EPYC).", "r²SCAN single point with band energies (4 atoms, 7×7×7 k-mesh, bands at 72 k-points): 11 s on 4 vCPUs (AMD EPYC).", "Together these used 9.0 vCPU-minutes."]}}